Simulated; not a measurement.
{"formula": "Ag4ZrSe4", "space_group": "I-42m", "property": "Bader charges", "method": {"name": "r²SCAN+rVV10, with Bader's analysis of the density", "program": "our DFT code", "known_error": "In our tests on over 100 crystals, our DFT code's and VASP's mean charges of an element differed by 0.01 e in the median, and by about 0.3 e at most, in perchlorates, where our DFT code's match a calculation with all the electrons."}, "notes": ["Sites are numbered by element in the order of the structure's list, and are given only where an element's atoms differ by 0.05 e or more.", "A Bader charge is not an oxidation state: in a salt it's usually smaller, and in an alloy it also counts how the atoms share the space.", "Our own script averages the atoms' charges, and gives any maximum of the density on a bond between two like atoms of a non-metal or metalloid to those atoms.", "The remaining notes are on the crystal's structure and ground state.", "r²SCAN+rVV10 puts Cu's and Ag's filled d levels too high, so such a compound's gap is typically 0.6 to 1.1 eV too narrow, and can close."], "values": {"mean_charges_e": {"Ag": 0.28, "Zr": 1.84, "Se": -0.74}, "charges_of_unlike_sites_e": {"Ag1": 0.23, "Ag2": 0.34}, "mean_basin_volumes_Å3": {"Ag": 23.4, "Zr": 14.8, "Se": 30.4}}, "structure": {"cell": {"a": 6.235, "c": 11.824}, "sites": [["Ag", "4c", 0, 0.5, 0], ["Ag", "4e", 0, 0, 0.2642], ["Zr", "2a", 0, 0, 0], ["Se", "8i", 0.2375, 0.2375, 0.1251]], "relaxed_in": "r²SCAN+rVV10", "starting_structure": "a calculated one from the Alexandria database"}, "ground_state": {"method": "r²SCAN+rVV10", "program": "our DFT code", "energy_above_hull_meV_per_atom": 80, "magnetic_order": "none"}, "run_times": {"this_property": ["Our DFT code, r²SCAN+rVV10 single point with Bader charges (9 atoms, 200 k-points): 43 s on 4 vCPUs (AMD EPYC)."]}}